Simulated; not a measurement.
{"formula": "Sc2FeAl4Si2", "space_group": "I4/mmm", "property": "orbital make-up of the electronic states", "method": {"name": "r²SCAN, with Löwdin's projections of the states", "program": "our DFT code", "known_error": "In our tests on 61 crystals, our DFT code and VASP agreed within 0.05 eV on a centre and 1 point on a share nine times in ten, but another choice of orbitals often changes a share by 10 to 60% of itself, and typically moves a centre by 0.1 eV, or by 0.3 for an early metal's d and 0.7 for a metal's p."}, "notes": ["Our DFT code projects the states on free atoms' orbitals, made orthogonal by Löwdin's method, and our own script averages over energy, so counts and shares are approximate.", "A shell's centre is the mean energy of the middle 80% of its filled states, over all its element's atoms, and its marks are the means around their 10% and 90% points. Its count includes its share of the bonds, so a formally empty shell has one too.", "Energies are from the Fermi level, and states are counted down to −12 eV, or −17 for Sc 3d, Al 3p and Si 3p. A shell may have gaps between its marks, so its centre is a mean and needn't be a level. Weight in a distant band can pull a mark far out, and the centre too.", "Densities of states are of both spins, and are converged to about 5%, except beside narrow peaks and in dips. Those at the Fermi level are averaged over about 0.1 eV, so beside a steep edge they take in its tail.", "The rest of the states lies in shells that aren't named, such as most elements' outer s, or in no orbital, as between the atoms. Most metals' empty p shells aren't projected on, so their neighbours' counts and shares take in part of that weight.", "The d shell of Sc is wide enough to take in part of the neighbours' states, so its weight in the filled states and at the Fermi level can be too high.", "The remaining notes are on the crystal's structure and ground state.", "r²SCAN puts the magnetic metals Cr, Fe and Co too low in energy beside many of their compounds, so one that has been made can seem unstable, most of all where that element is among its competing phases.", "r²SCAN can give a metal moments that are too large, or that the real one lacks, and can choose the wrong order."], "values": {"filled_shells": {"Sc 3d": {"electrons_per_atom": 2.0, "centre_eV": -2.1, "lower_mark_eV": -5.9, "upper_mark_eV": -0.3}, "Fe 3d": {"electrons_per_atom": 7.2, "centre_eV": -1.78, "lower_mark_eV": -3.5, "upper_mark_eV": -0.7}, "Al 3p": {"electrons_per_atom": 2.1, "centre_eV": -4.09, "lower_mark_eV": -8.8, "upper_mark_eV": -1.1}, "Si 3p": {"electrons_per_atom": 3.2, "centre_eV": -3.01, "lower_mark_eV": -6.0, "upper_mark_eV": -1.1}}, "states_at_the_fermi_level_per_eV_per_atom": 0.39, "mean_states_per_eV_per_atom_in_ranges_from_the_fermi_level": {"−1.5 to 0 eV": 0.54, "−0.3 to 0 eV": 0.43, "0 to 0.3 eV": 0.27, "0 to 1.5 eV": 0.39}, "shares_at_the_fermi_level_percent": {"Sc 3d": 37, "Al 3p": 27, "Fe 3d": 18, "Si 3p": 9, "the rest": 9}, "states_at_the_fermi_level_per_eV_per_atom_of_its_element": {"Sc 3d": 0.65, "Fe 3d": 0.63, "Al 3p": 0.24, "Si 3p": 0.16}}, "structure": {"cell": {"a": 3.986, "c": 18.806}, "sites": [["Sc", "4e", 0, 0, 0.1861], ["Fe", "2a", 0, 0, 0], ["Al", "8g", 0, 0.5, 0.0703], ["Si", "4e", 0, 0, 0.3322]], "relaxed_in": "r²SCAN", "starting_structure": "a calculated one, made by putting other elements into a structure from the Materials Project or the Crystallography Open Database and relaxing it with the learned potential PET-OMat"}, "ground_state": {"method": "r²SCAN", "program": "our DFT code", "energy_above_hull_meV_per_atom": 31, "magnetic_order": "antiferromagnetic"}, "notes_on_the_results": {"notes": ["Within 1.5 eV of the Fermi level the density of states, per eV and atom and averaged over about 0.1 eV, is highest (0.93) at −0.85 eV. Within 1.5 eV of the Fermi level it is lowest (0.24) at +0.20 eV."]}, "run_times": {"this_property": ["Our DFT code, r²SCAN single point with density of states (18 atoms, 7×7×7 k-mesh, 12×12×12 k-mesh for the density of states, spin-polarised): 1.8 min on 16 vCPUs (AMD EPYC)."]}}